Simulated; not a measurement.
{"formula": "CrNb3S6", "space_group": "P6_322", "property": "magnetic ground state among collinear orders", "method": {"name": "r²SCAN", "program": "dft", "known_error": "On metals of V to Ni other than oxides and halides in our tests, it told rightly whether a magnet has a net moment or is an antiferromagnet in 82 of 96, made strong magnets' net moments 14% too large on average, and gave moments to 13 of 22 that have no magnetic order."}, "notes": ["The moments are spins alone, and a site's is that within a sphere whose radius is about 0.4 of its atom's shortest bond.", "A label such as Nb1 counts that element's sites, in the structure's order.", "The polarisation is averaged over about 0.1 eV.", "Moments that are too large can reverse the polarisation's sign, as they do in iron.", "In our tests r²SCAN made most magnetic metals' net moments too large, a few by over half. A weak moment can be several times too large, and even a large one may not be real.", "Without a U, r²SCAN can turn an insulating sulfide or selenide with moments into a metal, as r²SCAN did GaV₄S₈ in our tests, though most such metals had no gap in HSE06 either."], "caution": "Some of these results are doubtful; see the notes after them.", "structure": {"cell": {"a": 5.785, "c": 12.208}, "sites": [["Cr", "2c", "1/3", "2/3", 0.25], ["Nb", "2a", 0, 0, 0], ["Nb", "4f", "1/3", "2/3", 0.5035], ["S", "12i", 0.0035, 0.3349, 0.1288]], "relaxed_in": "r²SCAN", "starting_structure": "a calculated one from the Materials Project"}, "values": {"magnetic_order": "ferromagnetic", "kind_of_order_is_decided_in_this_method": true, "net_moment_μB_per_formula_unit": 3.02, "magnetisation_T": 0.2, "site_moments_μB": {"Cr": 2.84, "Nb1": 0.03, "Nb2": -0.05}, "spin_polarisation_at_fermi_level_percent": 88, "list_of_orders": [{"order": "parallel spins", "energy_meV_per_magnetic_atom": 0}, {"order": "spins opposed in none of the Cr–Cr pairs at 5.79 Å and half at 6.96 Å", "energy_meV_per_magnetic_atom": 17.7}, {"order": "spins opposed in 2/3 of the Cr–Cr pairs at 5.79 Å and 1/3 at 6.96 Å", "energy_meV_per_magnetic_atom": 29}, {"order": "spins opposed in none of the Cr–Cr pairs at 5.79 Å and all at 6.96 Å", "energy_meV_per_magnetic_atom": 30}]}, "measured": ["The measured magnetic order is ferromagnetic, twisted into a helix of about 48 nm, at low temperature (quoted by Sirica et al., arXiv:2008.07677, 2020).", "The measured net moment is 2.9 ± 0.1 μB per formula unit, with its helix polarised by a field, at a low temperature, by magnetometry, on a single crystal (Mayoh et al., arXiv:2202.03311, 2022).", "A real order can be non-collinear, or repeat over a longer distance than any of the few arrangements that are calculated.", "A measured moment includes the orbital part, which a calculation without spin–orbit coupling leaves out.", "Measured: net moment 0.29 μB/atom (give or take 0.1, with its helix polarised by a field, at a low temperature, by magnetometry, on a single crystal).", "Measured: saturation moment per atom 0.32 μB (hexagonal Nb3CoS6 type, single crystal, 2 K, SQUID magnetometry).", "Measured: saturation moment per atom 0.29 μB (sqrt3 x sqrt3 Cr-intercalated 2H-NbS2, 4.2 K, M(H) magnetometry).", "Measured: saturation moment per atom 0.268 μB (sqrt3 x sqrt3 Cr-intercalated 2H-NbS2, single crystal, 2 K, M(H) magnetometry)."], "ground_state": {"method": "r²SCAN", "program": "dft", "energy_above_hull_meV_per_atom": 0}, "notes_on_the_results": {"notes": ["By their coarse meshes of k-points, the list's energies can be several meV off.", "This is the lowest state found from seven collinear starts. The list's distances and energies, per Cr, are from rougher runs with fewer k-points, on the structure relaxed from parallel spins. With the full k-points, and relaxed only where that promised a gain, the best other state lies 17.9 meV per Cr higher. The list leaves out further states, from +31 up."]}}